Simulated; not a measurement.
{"formula": "CsRbUO4", "space_group": "I4mm", "property": "refractive index and optical absorption", "method": {"name": "r²SCAN by independent particles, moved to HSE06's gap, without excitons, local fields, phonons or spin–orbit coupling", "program": "dft", "known_error": "In our tests on 54 crystals with direct gaps over 1.2 eV, it missed the refractive index measured below the gap by 3% on average, while Abbe numbers were about a quarter too high, and absorption near the edge was often only half the measured."}, "notes": ["The onsets share the error of HSE06's gap. In our three tests on gaps that end in an empty f level, HSE06 without spin–orbit coupling lay 0 to 1.1 eV above the measured optical gap.", "Coordinates of k are in the reciprocal axes of the conventional cell.", "The remaining notes are on the crystal's structure and ground state.", "Where empty 5f levels set the gap, that in r²SCAN can be far narrower than a hybrid functional's, and we haven't tested it against measurement.", "With spin–orbit coupling a gap in r²SCAN is usually too narrow, so it needn't be nearer the real one than the gap without."], "caution": "Some of these results are doubtful; see the notes after them.", "structure": {"cell": {"a": 4.383, "c": 14.568}, "sites": [["Cs", "2a", 0, 0, 0], ["Rb", "2a", 0, 0, 0.3067], ["U", "2a", 0, 0, 0.6601], ["O", "2a", 0, 0, 0.5278], ["O", "2a", 0, 0, 0.7923], ["O", "4b", 0, 0.5, 0.1613]], "relaxed_in": "r²SCAN", "starting_structure": "a calculated one from the Alexandria database"}, "values": {"refractive_index_at_long_wavelengths": 1.87, "electronic_permittivity": 3.49, "refractive_index_at_589_nm": 1.91, "birefringence_at_long_wavelengths": 0.021, "birefringence_at_589_nm": 0.005, "abbe_number": 28, "onset_of_direct_absorption_at_1_per_μm_eV": 4.61, "onset_above_band_gap_eV": 0.89, "onset_of_direct_absorption_at_10_per_μm_eV": 4.65, "direct_absorption_at_589_nm_per_μm": 0, "efficiency_of_an_ideal_solar_cell_0.5_μm_thick_by_direct_absorption_percent": 0.0}, "ground_state": {"method": "r²SCAN", "program": "dft", "energy_above_hull_meV_per_atom": 5, "magnetic_order": "none"}, "notes_on_the_results": {"notes": ["Every transition is moved up by 1.74 eV, which makes the least direct gap 3.88 eV, as in HSE06. The band gap in HSE06 is 3.72 eV, and without phonons nothing is absorbed between the two.", "The transition across r²SCAN's least direct gap, at the zone-boundary point k = (0, 0, 1), is forbidden or nearly so: its Kane energy 2|p|²/m is under 0.01 eV. No transition at that point up to 3.0 eV higher has a mean Kane energy of 1 eV.", "Direct absorption that is under 1 per μm, but can still matter in a thick piece, begins at the least direct gap of 3.88 eV.", "Some polarisation reaches 1 per μm at 4.61 eV, and at 4.83 eV all of them do, a spread of 0.22 eV. By axis, it is first reached at 4.61 eV across c and 4.83 eV along c.", "Up to 11 eV, the mean ε₂, smoothed by 0.1 eV, has 6 peaks, of which the lowest in energy and the most prominent are 3.4 at 4.8 eV, 3.6 at 7.2 eV, 3.0 at 8.8 eV and 3.7 at 9.3 eV.", "With an empty 5f shell, the real absorption can begin far under HSE06's gap. UO₃'s begins about 1 eV under it (Wei et al., Chem. Sci. 16, 6744, 2025), and uranyl salts absorb from 2.5 eV (Skrodzki et al., Sci. Rep. 8, 11629, 2018), though our HSE06 gives UO₂F₂ a gap of 5.0 eV. If p, d or f levels of uranium form a band edge, spin–orbit coupling mixes them, which can brighten a weak or forbidden transition, though not one that parity forbids, and can shrink the spread between polarisations. r²SCAN misplaces the f levels of uranium, so the transitions from or to them are unreliable.", "Spin–orbit coupling, which is left out, narrows the least direct gap by 0.38 eV, and may move the onsets by as much. A solar cell's efficiency could be far from this one."]}, "run_times": {"this_property": ["HSE06 single point with band energies (7 atoms, 64 k-points, bands at 2 k-points): 20 s on 16 vCPUs (Intel Xeon).", "r²SCAN single point with independent-particle optics (7 atoms, 147 k-points, 68 bands, k·p interpolation between the k-points): 36 s on 4 vCPUs (Intel Xeon).", "r²SCAN single point with independent-particle optics (7 atoms, 147 k-points, 1 k-point for the optics, 24 empty bands): 23 s on 4 vCPUs (Intel Xeon).", "Together these used 9.3 vCPU-minutes."]}}